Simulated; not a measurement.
{"formula": "La7Ir5", "space_group": "C2/m", "property": "optical response and colour of a metal", "method": {"name": "r²SCAN", "program": "dft", "known_error": "In our tests on 21 metals, its reflectance near 633 nm missed the measured one by 4 percentage points in the median, but by 19 to 28 in copper, TiN and AuAl₂, and in an earlier test by 38 in VN."}, "notes": ["The spectrum is that of independent particles, without local fields or spin–orbit coupling. The free electrons' damping isn't calculated, but taken as 0.1 eV. The transitions between bands are smeared by 0.1 eV, and their lifetimes, which would smooth peaks and dips, are left out.", "A reflectance is a flat surface's at normal incidence, and the colour is that of its mirror reflection in daylight. They and ε are means over polarisations. The film is free-standing and has that mean ε, and the sunlight is AM1.5G. The sphere is far smaller than the wavelength, and a value for a range is a mean over photon energy.", "r²SCAN misplaces the f levels of La, so the transitions from or to them are unreliable.", "The lowest plasmon is taken as the first energy at which ε₁ rises through zero with an ε₂ under 2, or under 5 if that zero is sharp. The strongest peak of energy loss can lie far higher. Over 8 eV ε₁ often grazes zero, so the plasmon can be many eV wide, and another zero could have counted. Its energy hasn't been tested against measurement."], "values": {"unscreened_plasma_energy_of_free_electrons_eV": 2.83, "least_unscreened_plasma_energy_over_polarisations_eV": 2.66, "polarisation_of_plasmon_and_onset": "in the direction in which the crystal conducts best", "lowest_plasmon_eV": 11.37, "interband_onset_eV": null, "reflectance_percent": {"450 nm": 48, "550 nm": 50, "633 nm": 48, "650 nm": 47}, "permittivity_at_633_nm": {"ε1": 9.0, "ε2": 20}, "interband_ε2": {"0.5 eV": 54, "0.75 eV": 36, "1 eV": 26, "1.25 eV": 20, "1.5 eV": 14, "2 eV": 20, "3 eV": 16, "5 eV": 9.0}, "colour_CIELAB": {"L*": 76, "a*": -1, "b*": 1, "C*": 2}, "sunlight_absorbed_by_an_opaque_piece_percent": 48, "daylight_through_a_10_nm_film_percent": 23, "width_of_hyperbolic_range_eV": 0.0, "absorption_of_a_small_sphere_in_water_um2_per_um3": {"400 to 700 nm": 12, "700 to 1350 nm": 6.9}, "mean_interband_ε2_from_800_to_2500_nm": 28}, "structure": {"cell": {"a": 13.743, "b": 4.096, "c": 12.378, "beta": 105.55}, "sites": [["La", "2a", 0, 0, 0], ["La", "4i", 0.1545, 0, 0.5497], ["La", "4i", 0.2374, 0, 0.8604], ["La", "4i", 0.4554, 0, 0.7144], ["Ir", "2d", 0, 0.5, 0.5], ["Ir", "4i", 0.1964, 0, 0.3125], ["Ir", "4i", 0.3859, 0, 0.0765]], "relaxed_in": "r²SCAN", "starting_structure": "a calculated one from the Alexandria database"}, "ground_state": {"method": "r²SCAN", "program": "dft", "energy_above_hull_meV_per_atom": 9, "magnetic_order": "none"}, "notes_on_the_results": {"notes": ["The free electrons' plasma energy is 2.83 eV (3.1 perpendicular to the bc plane, 2.7 along c and 2.7 along b). The plasmon is given for light polarised in the direction in which the crystal conducts best. That polarisation's ε₁ first rises through zero at 1.53 eV, but with an ε₂ of 12 that is too damped to count as a plasmon. The lowest zero that is sharp, or has little loss, is the plasmon at 11.37 eV.", "Up to 8 eV, the mean ε₂ of the transitions between bands has a local peak of 20 at 2.1 eV. For light polarised in the direction in which the crystal conducts best, the ε₂ of the transitions between bands is already over 1 at 0.3 eV, the lowest energy that is looked at, so no onset is given. A clear window, in which it stays under 1 just above the plasmon, is looked for only where the plasmon lies under 5 eV.", "At 633 nm, by axis, ε is 8.3 + 15i at 45° from a, 9.2 + 17i at 30° from c and 9.5 + 28i along b. Depending on the polarisation, the reflectance runs from 43 to 55%, a contrast of 11 points by the unrounded values.", "Between 0.5 and 5 eV, a small sphere of it in water absorbs with its most prominent peak at 1.48 eV, where its cross-section for each volume is 9.3 μm² per μm³ and ε is −1.6 + 14i for the polarisation that absorbs most. By 5 eV that cross-section has risen further, to 59. The sphere's plasmon needs ε₁ near −3.5 and a small ε₂.", "From 2.88 eV to 3.78 eV, ε₁ is negative for one polarisation and positive for another, and that is the widest of several such stretches. But to count as hyperbolic it has to be larger in size than ε₂ in both, and no such range is 0.05 eV wide. Within that stretch it comes nearest at 3.53 eV, where ε is −1.3 + 15i along b and 1.4 + 16i nearly perpendicular to the ab plane."]}, "run_times": {"this_property": ["r²SCAN single point with independent-particle optics (12 atoms, 225 k-points, 283 bands, k·p interpolation between the k-points): 1.9 min on 16 vCPUs (AMD EPYC)."]}}